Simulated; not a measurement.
{"formula": "La2Zn4GaGe3", "space_group": "P-4m2", "property": "electric field gradients and quadrupole couplings", "method": {"name": "r²SCAN", "program": "dft", "known_error": "In our tests on 74 crystals, 83 quadrupole couplings of various elements lay typically 10% from the measured ones, and within 25% four times in five, though small ones can be far off."}, "notes": ["The gradients are for atoms at rest. Vzz is the tensor's principal value of largest size. A coupling is the size of eQVzz/h, for the isotope's tabulated quadrupole moment Q (Stone, IAEA, INDC(NDS)-0833, 2021). A site's number counts its element's sites in the structure's order."], "caution": "Some of these results are doubtful; see the notes after them.", "structure": {"cell": {"a": 4.376, "c": 10.272}, "sites": [["La", "2g", 0, 0.5, 0.2542], ["Zn", "1a", 0, 0, 0], ["Zn", "1b", 0.5, 0.5, 0], ["Zn", "2g", 0, 0.5, 0.627], ["Ga", "1c", 0.5, 0.5, 0.5], ["Ge", "1d", 0, 0, 0.5], ["Ge", "2g", 0, 0.5, 0.8657]], "relaxed_in": "r²SCAN", "starting_structure": "a calculated one from the Alexandria database"}, "values": {"sites": {"La": {"Vzz_1e21_V_per_m2": 4.18, "asymmetry": 0.55, "isotope": "139La", "quadrupole_coupling_size_MHz": 20.8, "highest_NQR_line_MHz": 4.32}, "Zn1": {"Vzz_1e21_V_per_m2": -2.38, "asymmetry": 0.0, "isotope": "67Zn", "quadrupole_coupling_size_MHz": 7.02, "highest_NQR_line_MHz": 2.11}, "Zn2": {"Vzz_1e21_V_per_m2": -2.45, "asymmetry": 0.0, "isotope": "67Zn", "quadrupole_coupling_size_MHz": 7.24, "highest_NQR_line_MHz": 2.17}, "Zn3": {"Vzz_1e21_V_per_m2": 1.35, "asymmetry": 0.73, "isotope": "67Zn", "quadrupole_coupling_size_MHz": 3.97, "highest_NQR_line_MHz": 1.1}, "Ga": {"Vzz_1e21_V_per_m2": -9.43, "asymmetry": 0.0, "Vzz_axis": "along c", "isotope": "69Ga", "quadrupole_coupling_size_MHz": 39.0, "highest_NQR_line_MHz": 19.5}, "Ge1": {"Vzz_1e21_V_per_m2": -10.7, "asymmetry": 0.0, "isotope": "73Ge", "quadrupole_coupling_size_MHz": 50.5, "highest_NQR_line_MHz": 8.41}, "Ge2": {"Vzz_1e21_V_per_m2": 1.88, "asymmetry": 0.02, "isotope": "73Ge", "quadrupole_coupling_size_MHz": 8.9, "highest_NQR_line_MHz": 1.48}}}, "ground_state": {"method": "r²SCAN", "program": "dft", "energy_above_hull_meV_per_atom": 15, "magnetic_order": "none"}, "notes_on_the_results": {"notes": ["By Löwdin's projections, Ga's p orbital along the axis of Vzz holds 1.08 electrons, and the two across it 0.79 each on average. These counts move charge from anions to cations, so they compare only between sites with like neighbours, and to about 0.03 electron. In our tests such counts followed large changes of a gradient, but not always those of about 10%.", "At La, Zn1, Zn2, Zn3, Ge1 and Ge2, a coarser mesh of k-points may change the gradient by up to a quarter, or by 0.04 × 10²¹ V/m² where it is small."]}, "run_times": {"this_property": ["r²SCAN single point with electric field gradients, 2 runs (10 atoms): 19 s (968 k-points) and 32 s (2,028 k-points) on 16 vCPUs (AMD EPYC).", "r²SCAN single point (10 atoms, 432 k-points): 39 s on 4 vCPUs (AMD EPYC).", "Together these used 16 vCPU-minutes."]}}